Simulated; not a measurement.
{"formula": "CaZnAsCl", "space_group": "R-3m", "property": "refractive index and optical absorption", "method": {"name": "r²SCAN+rVV10 by independent particles, moved to HSE06's gap, without excitons, local fields, phonons or spin–orbit coupling", "program": "dft", "known_error": "In our tests on 54 crystals with direct gaps over 1.2 eV, it missed the refractive index measured below the gap by 3% on average, while Abbe numbers were about a quarter too high, and absorption near the edge was often only half the measured."}, "notes": ["Local fields would lower the index and the absorption most for light polarised perpendicular to its layers. In our tests on four layered semiconductors, that index less the one within the layers was 0.2 to 0.6 too high, so a large birefringence may be half the real one, and a small one many times too small or of the wrong sign.", "The onsets share the error of HSE06's gap. In our tests on 150 semiconductors to which it gave 1 to 4 eV, HSE06 missed the measured gap by 0.3 eV on average, and was up to about 1 eV too narrow in ionic ones.", "The remaining notes are on the crystal's structure and ground state.", "The gap in r²SCAN+rVV10 is typically 20 to 30% too narrow, by our tests."], "caution": "Some of these results are doubtful; see the notes after them.", "values": {"refractive_index_at_long_wavelengths": 2.55, "electronic_permittivity": 6.52, "refractive_index_at_589_nm": 2.81, "refractive_index_at_589_nm_by_polarisation": {"across c": 2.9, "along c": 2.64}, "birefringence_at_long_wavelengths": 0.141, "birefringence_at_589_nm": 0.264, "abbe_number": null, "onset_of_direct_absorption_at_1_per_μm_eV": 2.52, "onset_above_band_gap_eV": 0.73, "onset_of_direct_absorption_at_10_per_μm_eV": 2.97, "direct_absorption_at_589_nm_per_μm": 0.033, "efficiency_of_an_ideal_solar_cell_0.5_μm_thick_by_direct_absorption_percent": 8.6}, "structure": {"cell": {"a": 4.122, "c": 37.528}, "sites": [["Ca", "6c", 0, 0, 0.0934], ["Zn", "6c", 0, 0, 0.3093], ["As", "6c", 0, 0, 0.3781], ["Cl", "6c", 0, 0, 0.2038]], "relaxed_in": "r²SCAN+rVV10", "starting_structure": "a calculated one from the Alexandria database"}, "ground_state": {"method": "r²SCAN+rVV10", "program": "dft", "energy_above_hull_meV_per_atom": 17, "magnetic_order": "none"}, "notes_on_the_results": {"notes": ["Every transition is moved up by 0.46 eV, which makes the least direct gap 1.79 eV, as in HSE06. That is also its band gap, to within 0.02 eV.", "The transition across r²SCAN+rVV10's least direct gap, at Γ, is forbidden or nearly so: its Kane energy 2|p|²/m is under 0.01 eV. The first transition at that point whose mean Kane energy is 1 eV or more lies 0.76 eV higher.", "Direct absorption that is under 1 per μm, but can still matter in a thick piece, begins at the least direct gap of 1.79 eV.", "Some polarisation reaches 1 per μm at 2.51 eV, and at 3.51 eV all of them do, a spread of 1.00 eV. By axis, it is first reached at 2.51 eV across c and 3.51 eV along c.", "Up to 9 eV, the mean ε₂, smoothed by 0.1 eV, has peaks of 16 at 4.4 eV and 11 at 6.3 eV.", "Light of 589 nm lies above the direct gap, so the index there is the real part of a complex one, which we haven't tested and which can change fast with the wavelength. The mean index rises by 0.4210 from 656 to 486 nm, for an Abbe number of 4.3, which doesn't count, since the crystal absorbs at or near those wavelengths.", "Sunlight (AM1.5G) offers 20.1 mA/cm² above the band gap of 1.78 eV, of which a film 500 nm thick on a mirror, with no reflection at its front, absorbs 6.4. With only the radiative loss of a perfect absorber with that gap, a film's efficiency would be 8.6%.", "Spin–orbit coupling, which is left out, narrows the band gap by 0.08 eV, and may move the onsets by as much."]}, "run_times": {"this_property": ["HSE06 single point with band energies (8 atoms, 100 k-points, bands at 2 k-points): 34 s on 16 vCPUs (Intel Xeon).", "r²SCAN+rVV10 single point with independent-particle optics (8 atoms, 98 k-points, 89 bands, k·p interpolation between the k-points): 51 s on 4 vCPUs (Intel Xeon).", "r²SCAN+rVV10 single point with independent-particle optics (8 atoms, 98 k-points, 1 k-point for the optics, 23 empty bands): 24 s on 4 vCPUs (Intel Xeon).", "Together these used 14 vCPU-minutes."]}}